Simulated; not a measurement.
{"formula": "Ca2HgPb", "space_group": "Fm-3m", "property": "band gap", "method": {"name": "HSE06, without phonons or spin–orbit coupling, but for the values that name the coupling", "program": "our DFT code", "known_error": "In our tests HSE06 closed several narrow gaps, of up to 0.3 eV, and an optical one of 0.75 eV. A zero can also be false where the real crystal has a lower symmetry."}, "notes": ["The change that spin–orbit coupling makes to the gap is from HSE06 made self-consistent with it.", "A gap that the coupling opens usually lies between inverted bands."], "values": {"band_gap_eV": 0.0, "band_gap_with_spin_orbit_eV": 0.11}, "structure": {"cell": {"a": 7.698}, "sites": [["Ca", "8c", 0.25, 0.25, 0.25], ["Hg", "4a", 0, 0, 0], ["Pb", "4b", 0.5, 0.5, 0.5]], "relaxed_in": "r²SCAN", "starting_structure": "a calculated one from the Materials Project"}, "ground_state": {"method": "r²SCAN", "program": "our DFT code", "energy_above_hull_meV_per_atom": 0, "band_gap_eV": 0.13, "band_gap_with_spin_orbit_eV": 0.0, "magnetic_order": "none"}, "repeats": [{"of": "relaxation and ground state", "report": ["VASP relaxed Ca₂HgPb again in r²SCAN, from our DFT code's structure but with its own starting spins, with VASP's own PAW files and energies of the elements. Our DFT code's values are in brackets.", "It has space group Fm-3m, with a = 7.695 Å (7.698 Å).", "Formation energy: −0.705 eV per atom (−0.706).", "Volume: 28.47 Å³ per atom (28.51).", "Gap in HSE06: 0.00 eV (0.00).", "Gap in r²SCAN: 0.13 eV (0.13)."], "run_times": {"this_calculation": ["The learned potential PET-OMat, finite-difference Hessian to precondition DFT's relaxation (4 atoms): 10 s on 4 vCPUs (Intel Xeon).", "Our DFT code, HSE06 single point with band energies (4 atoms, 3×3×3 k-mesh, bands at 1 k-point): 4 s on 16 vCPUs (AMD EPYC)."]}}], "notes_on_the_results": {"notes": ["The bands touch, cross or nearly do, so any gap is under 0.05 eV.", "The band edges aren't followed once the gap has closed, so how far the bands overlap or have crossed is unknown."]}, "run_times": {"this_property": ["Our DFT code, HSE06 single point with band energies (4 atoms, 5×5×5 k-mesh, bands at 5 k-points): 8 s on 16 vCPUs (AMD EPYC).", "Our DFT code, HSE06+SOC single point with band energies, 4 runs (4 atoms, 5×5×5 k-mesh): from 61 s (bands at 7 k-points) to 1.7 min (bands at 6 k-points) on 16 vCPUs (AMD EPYC), summing to 5.2 min.", "Together these used 86 vCPU-minutes."]}}